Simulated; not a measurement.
{"formula": "Ba3Pd2Au4", "space_group": "C2/m", "property": "plasma frequency and Fermi velocity", "method": {"name": "r²SCAN", "program": "The DFT code and BoltzTraP2 26.3.1", "known_error": "In our tests on 28 metals, its plasma frequencies missed the measured ones by 13% in the median and were mostly too high, most of all in the magnets Fe and FeSn, at 1.7 and 2.6 times the measured."}, "notes": ["BoltzTraP2 interpolated the bands from 1691 irreducible k-points. The sums over the Fermi surface are at 300 K, without spin–orbit coupling. The plasma frequency is Drude's, unscreened. All electrons are taken to have one mean free path λ, which isn't calculated. Correlations that make electrons heavier are left out."], "values": {"plasma_frequency_eV": 3.49, "rms_fermi_velocity_1e5_m_per_s": 6.28, "resistivity_times_mean_free_path_1e-16_ohm_m2": 26.6, "lowest_plasma_frequency_eV": 2.53, "highest_plasma_frequency_eV": 4.29, "resistivity_times_mean_free_path_along_best_axis_1e-16_ohm_m2": 18.1, "resistivity_times_mean_free_path_along_worst_axis_1e-16_ohm_m2": 55.0}, "structure": {"cell": {"a": 11.849, "b": 4.737, "c": 9.228, "beta": 106.08}, "sites": [["Ba", "2a", 0, 0, 0], ["Ba", "4i", 0.3311, 0, 0.3373], ["Pd", "4i", 0.3923, 0, 0.7222], ["Au", "4i", 0.055, 0, 0.3837], ["Au", "4i", 0.28, 0, 0.94]], "relaxed_in": "r²SCAN", "starting_structure": "a calculated one from the Alexandria database"}, "ground_state": {"method": "r²SCAN", "program": "dft", "energy_above_hull_meV_per_atom": 24, "magnetic_order": "none"}, "notes_on_the_results": {"notes": ["The plasma frequency is 4.29 eV along b, 3.43 at 15° from [10−1] and 2.53 along [101], with a root mean square of 3.49. On their own k-mesh, these sums have 0.33 states per eV and atom at the Fermi level.", "The resistivity times λ is 18.1 × 10⁻¹⁶ Ω m² along b, 25.4 at 15° from [10−1] and 55.0 along [101], with a harmonic mean of 26.6."]}, "run_times": {"this_property": ["r²SCAN single point with band energies, 8 runs (9 atoms, 200 k-points): from 14 s (bands at 86 k-points) to 31 s (bands at 846 k-points) on 16 vCPUs (AMD EPYC), summing to 3.2 min.", "BoltzTraP2, band interpolation and Boltzmann transport, 4 runs (9 atoms, 4 bands): from 3 s (86 irreducible k-points) to 14 s (1,691 irreducible k-points) on 4 vCPUs (AMD EPYC), summing to 26 s.", "Together these used 53 vCPU-minutes."]}}